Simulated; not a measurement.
{"formula": "LiSbTe3O12", "space_group": "P2", "property": "spin–orbit splittings at the band edges", "method": {"name": "r²SCAN with spin–orbit coupling", "program": "dft", "known_error": "In our tests on 11 semiconductors with no atom heavier than tellurium, r²SCAN's split-off energies were typically 5% under the measured ones (in Carrier and Wei, arXiv:cond-mat/0403409), while its gaps are usually too narrow, and its spin splittings have had only one test against measurement (Sakano et al., arXiv:1205.3005)."}, "notes": ["The bands, and so the gap, were made self-consistent with spin–orbit coupling, with no atom moved.", "The remaining notes are on the crystal's structure and ground state.", "The gap in r²SCAN is typically 20 to 30% too narrow, by our tests."], "values": {"r²SCAN_gap_without_the_coupling_eV": 2.36, "r²SCAN_gap_with_the_coupling_eV": 2.37, "valence_top_at": "Γ", "conduction_bottom_at": "Γ", "valence_spin_splitting_meV": 0, "valence_spin_splitting_coefficient_α_eV_Å": "under 0.05", "conduction_spin_splitting_meV": 0, "conduction_spin_splitting_coefficient_α_eV_Å": "under 0.05"}, "structure": {"cell": {"a": 4.819, "b": 8.416, "c": 5.175, "beta": 90.2}, "sites": [["Li", "1a", 0, -0.0061, 0], ["Sb", "1d", 0.5, 0.1011, 0.5], ["Te", "1a", 0, 0.5968, 0], ["Te", "1b", 0, 0.7824, 0.5], ["Te", "1c", 0.5, 0.2858, 0], ["O", "2e", 0.2068, 0.771, 0.8216], ["O", "2e", 0.2104, 0.6176, 0.3164], ["O", "2e", 0.239, 0.9404, 0.3571], ["O", "2e", 0.2535, 0.4471, 0.8611], ["O", "2e", 0.2815, 0.1213, 0.8232], ["O", "2e", 0.2879, 0.2686, 0.3062]], "relaxed_in": "r²SCAN", "starting_structure": "a calculated one from the Materials Project"}, "ground_state": {"method": "r²SCAN", "program": "dft", "energy_above_hull_meV_per_atom": 17, "magnetic_order": "none"}, "notes_on_the_results": {"notes": ["Without the coupling, neither edge is a threefold level that lies clear of the other bands, so no split-off energy is given.", "Spins at the valence edge: the band's two branches lie within 1 meV of each other. Near Γ they have no splitting that is linear in k, or one with a coefficient under 0.05 eV Å. The fit gives about 0.007, which is too small to be resolved here.", "Spins at the conduction edge: the band's two branches lie within 1 meV of each other. Near Γ they have no splitting that is linear in k, or one with a coefficient under 0.05 eV Å. The fit gives about 0.006, which is too small to be resolved here."]}, "run_times": {"this_property": ["r²SCAN+SOC single point with band energies (17 atoms, 48 k-points, with a search for the band edges over many further k-points): 78 s on 16 vCPUs (Intel Xeon)."]}}